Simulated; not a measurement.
{"formula": "YHfNi2Al4", "space_group": "Amm2", "property": "plasma frequency and Fermi velocity", "method": {"name": "r²SCAN", "program": "The DFT code and BoltzTraP2 26.3.1", "known_error": "In our tests on 28 metals, its plasma frequencies missed the measured ones by 13% in the median and were mostly too high, most of all in the magnets Fe and FeSn, at 1.7 and 2.6 times the measured."}, "notes": ["BoltzTraP2 interpolated the bands from 1876 irreducible k-points. The sums over the Fermi surface are at 300 K, without spin–orbit coupling. The plasma frequency is Drude's, unscreened. All electrons are taken to have one mean free path λ, which isn't calculated. Correlations that make electrons heavier are left out."], "values": {"plasma_frequency_eV": 3.31, "rms_fermi_velocity_1e5_m_per_s": 5.05, "resistivity_times_mean_free_path_1e-16_ohm_m2": 25.0, "lowest_plasma_frequency_eV": 1.84, "highest_plasma_frequency_eV": 3.91, "resistivity_times_mean_free_path_along_best_axis_1e-16_ohm_m2": 17.7, "resistivity_times_mean_free_path_along_worst_axis_1e-16_ohm_m2": 70.9}, "structure": {"cell": {"a": 6.629, "b": 4.064, "c": 9.706}, "sites": [["Y", "2a", 0, 0, 0], ["Hf", "2b", 0.5, 0, 0.1326], ["Ni", "2a", 0, 0, 0.2791], ["Ni", "2b", 0.5, 0, 0.8601], ["Al", "4c", 0.2054, 0, 0.7128], ["Al", "4c", 0.3069, 0, 0.417]], "relaxed_in": "r²SCAN", "starting_structure": "a calculated one from the Open Quantum Materials Database"}, "ground_state": {"method": "r²SCAN", "program": "dft", "energy_above_hull_meV_per_atom": 29, "magnetic_order": "none"}, "notes_on_the_results": {"notes": ["The plasma frequency is 3.91 eV along b, 3.78 along c and 1.84 along a, with a root mean square of 3.31. On their own k-mesh, these sums have 0.27 states per eV and atom at the Fermi level.", "The resistivity times λ is 17.7 × 10⁻¹⁶ Ω m² along b, 20.1 along c and 70.9 along a, with a harmonic mean of 25.0."]}, "run_times": {"this_property": ["r²SCAN single point with band energies (8 atoms, 320 k-points, bands at 108 k-points): 22 s on 4 vCPUs (AMD EPYC).", "r²SCAN single point with band energies, 6 runs (8 atoms, 320 k-points): from 12 s (bands at 283 k-points) to 35 s (bands at 1,876 k-points) on 16 vCPUs (AMD EPYC), summing to 1.9 min.", "BoltzTraP2, band interpolation and Boltzmann transport, 4 runs (8 atoms, 6 bands): from 3 s (108 irreducible k-points) to 20 s (1,876 irreducible k-points) on 4 vCPUs (AMD EPYC), summing to 36 s.", "Together these used 34 vCPU-minutes."]}}